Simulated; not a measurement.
{"formula": "MgZnTeSe", "space_group": "R3m", "property": "point defect", "of": {"defect": "Mg vacancy"}, "method": {"name": "HSE06 supercell at one k-point, with the atoms held where r²SCAN+rVV10 left them after a search in PBEsol, and corrected for its size", "program": "VASP 6.6.1, with our DFT code for the band gap and the permittivities, and pydefect 0.10.1 for the correction", "known_error": "This sort of defect wasn't checked systematically, but donors' levels deeper than 0.1 eV were 0.3 eV from measured ones on average, and anion vacancies' 0.5 eV; it binds localised holes less deeply than our study in r²SCAN, by up to 2 eV in the widest gaps."}, "notes": ["Charges from +4 to −2 were calculated, in a supercell of 48 atoms whose images lie 11.3 Å apart. There, at one mean-value k-point, away from Γ, VASP relaxed 26 defect structures with PBEsol, and then, with r²SCAN+rVV10, the best at each charge that the defect held. A relaxation stops, often at its first step in the second functional, once it is predicted to gain under 4 meV more in the first or 8 meV in the second, and that gain is counted. One that runs out of steps may have up to 50 meV left. The size correction (after Kumagai and Oba) uses a static permittivity of 8.4.", "At a charge of 0 or above, the vacancy's holes can bond the anions around it in many ways. So further starting structures brought those anions together, or moved one towards the empty site. The most promising new structures, if any, were also relaxed in r²SCAN+rVV10, and count where it finds them clearly lower. A still lower one isn't ruled out.", "The remaining notes are on the crystal's structure and ground state.", "The gap in r²SCAN+rVV10 is typically 20 to 30% too narrow, by our tests.", "With spin–orbit coupling a gap in r²SCAN+rVV10 is usually too narrow, so it needn't be nearer the real one than the gap without."], "caution": "Some of these results are doubtful; see the notes after them.", "values": {"host_band_gap_eV": 2.54, "stable_charges": null, "transition_levels": [{"charges": "+2/-1", "above_valence_band_eV": null, "below_conduction_band_eV": null}, {"charges": "-1/-2", "above_valence_band_eV": null, "below_conduction_band_eV": null}]}, "structure": {"cell": {"a": 4.263, "c": 20.817}, "sites": [["Mg", "3a", 0, 0, 0], ["Zn", "3a", 0, 0, 0.4881], ["Te", "3a", 0, 0, 0.8654], ["Se", "3a", 0, 0, 0.37]], "relaxed_in": "r²SCAN+rVV10", "starting_structure": "a calculated one, made by putting other elements into a structure from the Materials Project or the Crystallography Open Database and relaxing it with the learned potential PET-OMat"}, "ground_state": {"method": "r²SCAN+rVV10", "program": "our DFT code", "energy_above_hull_meV_per_atom": 38, "magnetic_order": "none"}, "notes_on_the_results": {"notes": ["VASP then ran HSE06 on four of the defect's structures and on the perfect cell, with the atoms held. Those are the states that were stable in r²SCAN or might become so, and the hybrid hasn't tested any other charge. The valence-band top is the perfect cell's highest level, moved by r²SCAN's step from its k-point to the true top, and the gap of 2.5 eV is HSE06's by our DFT code. These values leave out spin–orbit coupling, which narrows the ground state's gap by 0.25 eV.", "As the Fermi level rises through the gap, the defect's charge seems to go from +2 to −1, then −2. (+2/−1) isn't settled: at a charge of −1, the study in r²SCAN, with self-interaction taken out, traps its hole, and the hybrid binds it less than that study does, and by under 0.6 eV if at all, on a structure from that study. The charge of +2 may not be stable at all, since the state at a charge of −1 may lie lower. (−1/−2) isn't settled: at a charge of −1, the study in r²SCAN, with self-interaction taken out, traps its hole, and the hybrid binds it less than that study does, and by under 0.6 eV if at all, on a structure from that study. Whatever that state's energy, the charges 0 and −2 cross 0.39 eV above the valence-band top and 2.15 eV below the conduction-band bottom.", "Counting from the valence-band top, the study from r²SCAN+rVV10's energies, in the same gap, has (0/−1) not settled; (−1/−2) at 0.92 eV. That study's energy at a charge of −1 isn't plain r²SCAN's, whose self-interaction tends to spread a carrier. The trapped hole's energy is taken from its orbital, as calculated in the same structure without that carrier.", "At a charge of −2, its 3 nearest Se (at first 2.58 Å away) move about 0.1 Å inwards, and its nearest Te (at first 2.80 Å away) moves about 0.15 Å inwards. At a charge of +2, one Te atom nearby moves 3.3 Å, into the empty site, and then has 3 Se at 2.73 to 2.76 Å.", "With self-interaction taken out, the study in r²SCAN traps a hole 0.92 eV from the valence-band top, at a charge of −1. Methods can differ by half an eV or more on such a carrier, even on one structure.", "These further numbers aren't settled. A state at a charge of −1 isn't counted, since a carrier is bound less than in r²SCAN with its self-interaction taken out. If it is counted, then by HSE06's own states, at +2, 0, −1 and −2, (+2/−1) lies 0.27 eV above the valence-band top, and (−1/−2) lies 0.60 eV above the valence-band top. The energy of so spread a hole depends on the cell. At its one k-point, the perfect crystal's highest filled level lies 0.24 eV below the valence-band top, and the hole gains up to 0.10 eV by exchange with itself.", "At a charge of +2 it has in effect become Te on Mg's site beside a vacancy of Te. No barrier to that change was calculated, so a plain vacancy may persist, with other levels. Only the nearest neighbours are listed, so longer bonds may be left out.", "HSE06 often makes so wide a gap too narrow, by a few tenths of an eV or, in the widest, by over 2 eV, so levels may lie further from one edge or both than is given, and one just inside the true gap may be missed."]}, "run_times": {"this_property": ["Our DFT code, r²SCAN single point, 2 runs (4 atoms): 8 s (108 k-points) and 24 s (392 k-points) on 4 vCPUs.", "Our DFT code, r²SCAN single point with band energies, 2 runs (4 atoms, 108 k-points): 4 s (bands at 3 k-points) and 12 s (bands at 68 k-points) on 4 vCPUs (Intel Xeon).", "Our DFT code, HSE06 single point (4 atoms, 108 k-points): 14 s on 16 vCPUs (AMD EPYC).", "Our DFT code, r²SCAN single point with band energies (4 atoms, 196 k-points, bands at 4 k-points): 7 s on 4 vCPUs (AMD EPYC).", "Our DFT code, r²SCAN DFPT Γ-point phonons, permittivity and Born charges with their ground state (4 atoms, 196 k-points, further k-points of its own for the field's response): 57 s on 4 vCPUs (AMD EPYC).", "pydefect, finite-size charge corrections, 35 runs: 2 to 4 s each on 4 vCPUs, summing to 94 s.", "Its runs, timed or not, include those on the perfect crystal, and the semilocal search for the defect's structures."]}}